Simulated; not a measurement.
{"formula": "Sr4Ca3Sn3N2", "space_group": "Cmmm", "property": "optical response and colour of a metal", "method": {"name": "r²SCAN", "program": "dft", "known_error": "In our tests on 21 metals, its reflectance near 633 nm missed the measured one by 4 percentage points in the median, but by 19 to 28 in copper, TiN and AuAl₂, and in an earlier test by 38 in VN."}, "notes": ["The spectrum is that of independent particles, without local fields or spin–orbit coupling. The free electrons' damping isn't calculated, but taken as 0.1 eV. The transitions between bands are smeared by 0.1 eV, and their lifetimes, which would smooth peaks and dips, are left out.", "A reflectance is a flat surface's at normal incidence, and the colour is that of its mirror reflection in daylight. They and ε are means over polarisations. The film is free-standing and has that mean ε, and the sunlight is AM1.5G. The sphere is far smaller than the wavelength, and a value for a range is a mean over photon energy. The dip is the lowest clear local minimum from 390 to 750 nm, and its place is only rough.", "The lowest plasmon is taken as the first energy at which ε₁ rises through zero with an ε₂ under 2, or under 5 if that zero is sharp. The strongest peak of energy loss can lie far higher."], "values": {"unscreened_plasma_energy_of_free_electrons_eV": 1.55, "least_unscreened_plasma_energy_over_polarisations_eV": 0.58, "polarisation_of_plasmon_and_onset": "along a", "lowest_plasmon_eV": 7.34, "interband_onset_eV": null, "reflectance_percent": {"450 nm": 40, "550 nm": 40, "633 nm": 36, "650 nm": 36}, "permittivity_at_633_nm": {"ε1": 7.9, "ε2": 11}, "dip_in_reflectance": {"wavelength_nm": 400, "reflectance_percent": 36}, "interband_ε2": {"0.5 eV": 7.9, "0.75 eV": 4.5, "1 eV": 4.8, "1.25 eV": 12, "1.5 eV": 12, "2 eV": 11, "3 eV": 8.5, "5 eV": 5.6}, "colour_CIELAB": {"L*": 69, "a*": -3, "b*": -1, "C*": 3}, "sunlight_absorbed_by_an_opaque_piece_percent": 62, "daylight_through_a_10_nm_film_percent": 37, "width_of_hyperbolic_range_eV": 0.0, "absorption_of_a_small_sphere_in_water_um2_per_um3": {"400 to 700 nm": 14, "700 to 1350 nm": 4.3}, "mean_interband_ε2_from_800_to_2500_nm": 7.9}, "structure": {"cell": {"a": 5.144, "b": 25.248, "c": 5.016}, "sites": [["Sr", "4i", 0, 0.1961, 0], ["Sr", "4i", 0, 0.4045, 0], ["Ca", "2a", 0, 0, 0], ["Ca", "4j", 0, 0.0887, 0.5], ["Sn", "2c", 0.5, 0, 0.5], ["Sn", "4j", 0, 0.2899, 0.5], ["N", "4i", 0, 0.0984, 0]], "relaxed_in": "r²SCAN", "starting_structure": "a calculated one from the Open Quantum Materials Database"}, "ground_state": {"method": "r²SCAN", "program": "dft", "energy_above_hull_meV_per_atom": 22, "magnetic_order": "none"}, "notes_on_the_results": {"notes": ["The free electrons' plasma energy is 1.55 eV (2.1 along a, 0.6 along b and 1.6 along c). The plasmon is given for light polarised along a, where the crystal conducts best. That polarisation's ε₁ first rises through zero at 0.59 eV, but with an ε₂ of 6.4 that is too damped to count as a plasmon. The lowest zero that is sharp, or has little loss, is the plasmon at 7.34 eV. By axis, the lowest plasmons are: 7.34 eV (a zero at 0.59 eV is too damped) along a, none under 8 eV (a zero at 3.12 eV is too damped) along b and none under 8 eV (a zero at 0.64 eV is too damped) along c.", "Up to 8 eV, the mean ε₂ of the transitions between bands has local peaks of 15 at 1.4 eV, 12 at 2.7 eV and 12 at 3.4 eV. For light polarised along a, the ε₂ of the transitions between bands is already over 1 at 0.3 eV, the lowest energy that is looked at, so no onset is given. A clear window, in which it stays under 1 just above the plasmon, is looked for only where the plasmon lies under 5 eV.", "At 633 nm, by axis, ε is 8.6 + 20i along a, 6.4 + 6.8i along b and 8.6 + 5.8i along c. Depending on the polarisation, it reflects 49% along a, 30% along b and 30% along c, a contrast of 19 points.", "The absorption of a small sphere of it in water has no strong, clear peak between 0.5 and 5 eV, but rises to 89 μm² per μm³ by 5 eV. The sphere's plasmon needs ε₁ near −3.5 and a small ε₂.", "From 3.34 eV to 4.44 eV, ε₁ is negative for one polarisation and positive for another, and that is the widest of several such stretches. But to count as hyperbolic it has to be larger in size than ε₂ in both, and no such range is 0.05 eV wide. Within that stretch it comes nearest at 3.57 eV, where ε is −3.7 + 9.6i along a, 0.27 + 10i along b and 4.2 + 11i along c.", "The remaining notes are on the crystal's structure and ground state.", "Another structure of this formula, one from OQMD in space group Cmmm too but with its atoms arranged differently, lies 20 meV per atom below the crystal."]}, "run_times": {"this_property": ["r²SCAN single point with independent-particle optics (12 atoms, 243 k-points, 186 bands, k·p interpolation between the k-points): 3.5 min on 4 vCPUs (Intel Xeon)."]}}